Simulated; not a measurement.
{"formula": "VOF3", "space_group": "P2_1/c", "property": "orbital make-up of the electronic states", "method": {"name": "r²SCAN+rVV10, with Löwdin's projections of the states", "program": "our DFT code", "known_error": "In our tests on 61 crystals, our DFT code and VASP agreed within 0.05 eV on a centre and 1 point on a share nine times in ten, but another choice of orbitals often changes a share by 10 to 60% of itself, and typically moves a centre by 0.1 eV, or by 0.3 for an early metal's d and 0.7 for a metal's p."}, "notes": ["Our DFT code projects the states on free atoms' orbitals, made orthogonal by Löwdin's method, and our own script averages over energy, so counts and shares are approximate.", "A shell's centre is the mean energy of the middle 80% of its filled states, over all its element's atoms, and its marks are the means around their 10% and 90% points. Its count includes its share of the bonds, so a formally empty shell has one too.", "What a shell has below the lowest energy that is counted, as in the 2s bands of N, O and F, is left out, so its count can be short.", "Energies are from the valence-band top, and states are counted down to −12 eV. A shell may have gaps between its marks, so its centre is a mean and needn't be a level. Weight in a distant band can pull a mark far out, and the centre too.", "The shares of the highest filled and the lowest empty state are means over any states that are degenerate with them. Those within 0.3 eV can differ, since a flatter band nearby can outweigh that state.", "The rest of the states lies in shells that aren't named, such as most elements' outer s, or in no orbital, as between the atoms. Most metals' empty p shells aren't projected on, so their neighbours' counts and shares take in part of that weight.", "The remaining notes are on the crystal's structure and ground state.", "A crystal with this formula and space group has been made, but this one began from another, predicted structure, and needn't have the same arrangement of atoms.", "In our tests on thirteen oxides of pentavalent V, the gap in r²SCAN was from 13% narrower than the measured one to 30% wider, and more often wider."], "caution": "The crystal's structure or ground state is in some doubt; see the notes after the results.", "structure": {"cell": {"a": 4.714, "b": 12.022, "c": 4.706, "beta": 72.78}, "sites": [["V", "4e", -0.0199, 0.1567, 0.2787], ["O", "4e", 0.24, 0.5709, 0.0297], ["F", "4e", 0.2235, 0.7068, 0.4818], ["F", "4e", 0.2175, 0.1927, 0.5009], ["F", "4e", 0.2331, 0.0768, 0.0224]], "relaxed_in": "r²SCAN+rVV10", "starting_structure": "a calculated one from the Materials Project"}, "values": {"filled_shells": {"V 3d": {"electrons_per_atom": 2.8, "centre_eV": -2.6, "lower_mark_eV": -4.2, "upper_mark_eV": -0.5}, "O 2p": {"electrons_per_atom": 4.3, "centre_eV": -0.88, "lower_mark_eV": -2.6, "upper_mark_eV": -0.1}, "F 2p": {"electrons_per_atom": 5.5, "centre_eV": -2.28, "lower_mark_eV": -4.0, "upper_mark_eV": -0.6}}, "shares_within_0.3_eV_of_the_valence_band_top_percent": {"O 2p": 52, "F 2p": 38, "V 3d": 9, "the rest": 1}, "shares_within_0.3_eV_of_the_conduction_band_bottom_percent": {"V 3d": 79, "F 2p": 18, "O 2p": 1, "the rest": 2}, "shares_of_the_highest_filled_state_percent": {"O 2p": 50, "F 2p": 42, "V 3d": 7, "the rest": 1}, "shares_of_the_lowest_empty_state_percent": {"V 3d": 81, "F 2p": 16, "O 2p": 1, "the rest": 2}}, "ground_state": {"method": "r²SCAN+rVV10", "program": "our DFT code", "energy_above_hull_meV_per_atom": 15, "magnetic_order": "none"}, "notes_on_the_results": {"notes": ["The remaining notes are on the crystal's structure and ground state.", "The crystal's relaxation moved far from the starting structure.", "The crystal lies 15 meV per atom above another structure of this formula, one from our own calculations in space group P2_1/c too but with its atoms arranged differently."]}, "run_times": {"this_property": ["Our DFT code, r²SCAN+rVV10 single point with density of states (20 atoms, 108 k-points, 780-point k-mesh for the density of states): 58 s on 16 vCPUs (Intel Xeon)."]}}